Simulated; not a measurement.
{"formula": "V6O7F5", "space_group": "P1", "property": "Bader charges", "method": {"name": "r²SCAN+U (U = 1 eV on V), with Bader's analysis of the density", "program": "our DFT code", "known_error": "In our tests on over 100 crystals, our DFT code's and VASP's mean charges of an element differed by 0.01 e in the median, and by about 0.3 e at most, in perchlorates, where our DFT code's match a calculation with all the electrons."}, "notes": ["Sites are numbered by element in the order of the structure's list, and are given only where an element's atoms differ by 0.05 e or more.", "A Bader charge is not an oxidation state: in a salt it's usually smaller, and in an alloy it also counts how the atoms share the space.", "Our own script averages the atoms' charges, and gives any maximum of the density on a bond between two like atoms of a non-metal or metalloid to those atoms.", "The remaining notes are on the crystal's structure and ground state.", "In our tests on oxides, the gap in r²SCAN with a U missed measured ones by 0.5 eV on average, and was about as often too wide as too narrow.", "r²SCAN+U can choose the wrong magnetic order, or give one to a crystal that really has none."], "values": {"mean_charges_e": {"V": 2.03, "O": -1.19, "F": -0.78}, "charges_of_unlike_sites_e": {"V1": 2.01, "V2": 2.02, "V3": 2.02, "V4": 2.03, "V5": 2.0, "V6": 2.13, "O1": -1.18, "O2": -1.19, "O3": -1.21, "O4": -1.21, "O5": -1.16, "O6": -1.18, "O7": -1.18}, "mean_basin_volumes_Å3": {"V": 7.8, "O": 12.6, "F": 11.5}}, "structure": {"cell": {"a": 4.632, "b": 5.515, "c": 7.575, "alpha": 85.55, "beta": 89.88, "gamma": 88.77}, "sites": [["V", "1a", 0, 0, 0], ["V", "1a", 0.0036, 0.6543, 0.3345], ["V", "1a", 0.0254, 0.3421, 0.645], ["V", "1a", 0.4716, 0.8226, 0.6722], ["V", "1a", 0.5308, 0.1824, 0.333], ["V", "1a", 0.5613, 0.5252, 0.9808], ["O", "1a", 0.2189, 0.6383, 0.5535], ["O", "1a", 0.3091, 0.8006, 0.9059], ["O", "1a", 0.318, 0.1321, 0.5601], ["O", "1a", 0.7085, 0.2164, 0.0901], ["O", "1a", 0.7266, 0.5341, 0.7624], ["O", "1a", 0.814, 0.7112, 0.1022], ["O", "1a", 0.8144, 0.3735, 0.4218], ["F", "1a", 0.2117, 0.9686, 0.2365], ["F", "1a", 0.2162, 0.3046, 0.8904], ["F", "1a", 0.3157, 0.4724, 0.2155], ["F", "1a", 0.7131, 0.8709, 0.4405], ["F", "1a", 0.8142, 0.0331, 0.759]], "relaxed_in": "r²SCAN+U (U = 1 eV on V)", "starting_structure": "a calculated one from the Materials Project"}, "ground_state": {"method": "r²SCAN+U", "program": "our DFT code", "energy_above_hull_meV_per_atom": 28, "magnetic_order": "ferromagnetic"}, "run_times": {"this_property": ["Our DFT code, r²SCAN+U single point with Bader charges (18 atoms, 192 k-points, spin-polarised): 93 s on 16 vCPUs (Intel Xeon)."]}}